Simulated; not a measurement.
{"formula": "Ag3Ni2O4", "space_group": "P6_3/mmc", "property": "a calculation that gave no result", "of": {"calculation": "magnetocrystalline anisotropy", "settings": {"functional": "r2SCAN", "self-consistent": false}}, "method": {"name": "magnetocrystalline anisotropy, for the crystal as relaxed in r²SCAN+U (U = 2.4 eV on Ni)", "program": "dft"}, "notes": ["The remaining notes are on the crystal's structure and ground state.", "r²SCAN+U can choose the wrong magnetic order, or give one to a crystal that really has none."], "caution": "The crystal's structure or ground state is in some doubt; see the notes after the results.", "structure": {"cell": {"a": 2.953, "c": 27.931}, "sites": [["Ag", "2c", "1/3", "2/3", 0.25], ["Ag", "4f", "1/3", "2/3", 0.0405], ["Ni", "4f", "1/3", "2/3", 0.6411], ["O", "4e", 0, 0, 0.1029], ["O", "4f", "1/3", "2/3", 0.1765]], "relaxed_in": "r²SCAN+U (U = 2.4 eV on Ni)", "starting_structure": "a measured one from the Crystallography Open Database"}, "ground_state": {"method": "r²SCAN+U", "program": "dft", "energy_above_hull_meV_per_atom": 20, "magnetic_order": "antiferromagnetic", "kind_of_order_is_decided_in_this_method": false}, "notes_on_the_results": {"notes": ["The anisotropy is not settled, since the spins' response to spin–orbit coupling could not be solved.", "The remaining notes are on the crystal's structure and ground state.", "The magnetic order is undecided, since the lowest states are too close to rank with confidence.", "The crystal comes out as a metal with its U, which suits insulators: a U favours moments, and an order of charges or orbitals that would open a gap can be missed."]}, "run_times": {"this_calculation": ["r²SCAN single point with force-theorem magnetic anisotropy, stopped by an error (18 atoms, 338 k-points, spin-polarised): 97 s on 16 vCPUs (AMD EPYC)."]}}